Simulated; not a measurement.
{"formula": "Sr2Zn7In", "space_group": "P-4m2", "property": "relaxed structure and formation energy", "method": {"name": "r²SCAN", "program": "dft", "known_error": "On alloys and other crystals with few anions or none in our tests, it missed measured formation enthalpies by 0.05 eV per atom and volumes by 1.5% on average. Its competing phases and elements may have used any of our builds. Put on one zero, their energies agreed within 0.13 meV per atom in nine of ten, but about one magnetic run in fifty ended in another state."}, "notes": ["A learned potential took the relaxation's first steps, and DFT finished it. No distortion of lower symmetry was looked for, except any that an order of spins or orbitals brings, so the crystal may be unstable against one.", "The hull is built from a list of measured and predicted phases of these elements, in the same method. Most of those were relaxed by a learned potential and then loosely by DFT, which in a few left the potential's cell as it was.", "The states at the Fermi level are averaged over about 0.1 eV.", "A label such as Zn1 counts that element's sites, in the structure's order.", "The formation energy is relative to fcc Sr (ferromagnetic in r²SCAN, unlike the real metal; the moments lower that metal by about 8 meV per Sr atom), hcp Zn and tetragonal In.", "Our list of phases has no other structure of this formula, so none was compared."], "structure": {"cell": {"a": 4.368, "c": 10.951}, "sites": [["Sr", "2g", 0, 0.5, 0.241], ["Zn", "1a", 0, 0, 0], ["Zn", "1b", 0.5, 0.5, 0], ["Zn", "1c", 0.5, 0.5, 0.5], ["Zn", "2g", 0, 0.5, 0.645], ["Zn", "2g", 0, 0.5, 0.878], ["In", "1d", 0, 0, 0.5]], "relaxed_in": "r²SCAN", "before_relaxation": {"source": "a calculated one from the Alexandria database", "space_group": "P-4m2", "cell": {"a": 4.433, "c": 10.997}, "sites": [["Sr", "2g", 0, 0.5, 0.2406], ["Zn", "1a", 0, 0, 0], ["Zn", "1b", 0.5, 0.5, 0], ["Zn", "1c", 0.5, 0.5, 0.5], ["Zn", "2g", 0, 0.5, 0.6455], ["Zn", "2g", 0, 0.5, 0.8775], ["In", "1d", 0, 0, 0.5]]}}, "values": {"formation_energy_eV_per_atom": -0.273, "energy_above_hull_meV_per_atom": 43, "cohesive_energy_eV_per_atom": 1.9, "band_gap_eV": 0.0, "states_at_fermi_level_per_eV_per_atom": 0.44, "unenhanced_sommerfeld_coefficient_mJ_per_K2_per_mol_of_atoms": 1.04, "density_g_per_cm3": 5.94, "volume_Å3_per_atom": 20.9, "magnetic_order": "none", "dimensions_of_bonding": 3, "is_polar": false, "nearest_neighbours_Å": {"Zn–Zn": 2.55, "Zn–In": 2.7, "Sr–Zn": 3.33}, "neighbours": {"Sr": "14 Zn at 3.33 to 3.58 Å and 2 In at 3.58 Å", "Zn1 and Zn2": "8 Zn (4 at 2.56 and 4 at 3.09 Å) and 4 Sr at 3.43 Å [distorted cuboctahedron]", "Zn3": "4 Zn at 2.70 Å, 4 In at 3.09 Å and 4 Sr at 3.58 Å [distorted cuboctahedron]", "Zn4": "3 Zn (1 at 2.55 and 2 at 2.70 Å), 2 In at 2.70 Å and 4 Sr at 3.33 Å", "Zn5": "5 Zn (1 at 2.55 and 4 at 2.56 Å) and 4 Sr at 3.35 Å", "In": "8 Zn (4 at 2.70 and 4 at 3.09 Å) and 4 Sr at 3.58 Å [distorted cuboctahedron]"}, "lowest_mixture_of_other_formulas": [{"formula": "SrZn5", "space_group": "Pnma", "share_of_atoms": 0.84, "formation_energy_eV_per_atom": -0.26, "structure_is_from": "the Materials Project"}, {"formula": "SrIn2", "space_group": "P6_3/mmc", "share_of_atoms": 0.12, "formation_energy_eV_per_atom": -0.621, "structure_is_from": "the Materials Project"}, {"formula": "SrIn", "space_group": "Fdd2", "share_of_atoms": 0.04, "formation_energy_eV_per_atom": -0.564, "structure_is_from": "the Materials Project"}], "energy_above_that_mixture_meV_per_atom": 43}, "notes_on_the_results": {"notes": ["No lower state came from starting with parallel spins."]}, "run_times": {"relaxation_and_ground_state": ["The learned potential PET-MAD, first guess at the structure, which DFT may not use (10 atoms): 10 s on 4 vCPUs (Intel Xeon).", "r²SCAN single point, 5 runs (10 atoms): from 16 s (144 k-points, spin-polarised, light settings) to 26 s (432 k-points) on 4 vCPUs, summing to 94 s.", "r²SCAN relaxation (10 atoms, 196 k-points, 6 steps): 13 s on 16 vCPUs (AMD EPYC).", "r²SCAN single point with band energies (10 atoms, 256 k-points, bands at 121 k-points): 15 s on 16 vCPUs (AMD EPYC).", "Together these used 14 vCPU-minutes."]}}